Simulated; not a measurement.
{"step": "NH3* → NH2* + H*", "face": "Cu(111)", "about": "Part of a network of reactions for the thermal atomic layer deposition of Cu on itself. The slab was cut from the crystal at rev-vdW-DF2's lattice (a = 3.608 Å), and is 6.2 Å thick, with its lowest 50% of atoms held. In rev-vdW-DF2's tests of this slab with Cl, CO and an adatom, a finer k-mesh than the energies' moved an energy of adsorption by up to 0.02 eV (1.4%), a wider cell (where the site was the same) by 0.03 eV (2.2%), and more held layers by 0.04 eV (3.0%), where the percentages are of those energies' mean size.", "method": "Plane-wave PAW DFT in our DFT code. rev-vdW-DF2 made the structures and vibrations, from starts that learned potentials proposed, and r²SCAN+rVV10, optB88-vdW and RPBE are single points on those structures. optB88-vdW is close kin to rev-vdW-DF2, so their agreement shows little, and RPBE has no dispersion, so it binds large fragments too weakly. A star marks what is adsorbed. Each fragment is alone in its cell on a clean face, where a film that grows is crowded and rough. Energies are electronic, with no zero-point energy unless they say so. The slab is Cu64, with its lowest 32 atoms held, in a cell of 0.90 nm² by 22.5 Å, with a dipole correction. Its k-mesh is 2×2 shifted for structures and 4×4 shifted for energies, which are extrapolated from a Gaussian smearing of 0.2 eV. Each energy had a search for lower electronic states. rev-vdW-DF2's also tested for a magnet, and the other methods have spin only where it found one. Wavenumbers are with the slab held still, so by the reduced mass the stretch of a bond to one of its atoms is too low, by up to about half where that atom is much the lighter. Reactants and products are each at their lowest found, and apart, from runs that aren't among those timed here. Free molecules and solids were relaxed in rev-vdW-DF2 too, in cells and meshes of their own, and each method has one cutoff for them and the slab. Atoms count as bonded within 1.22 times the sum of their covalent radii plus 0.1 Å, and hollows of different stacking aren't told apart.", "search": "The learned potential PET-MAD began 18 scans and 40 guesses with the bonds half made, and refined the lowest, which it also tried at 24 other places. Another learned potential climbed from 32 copies of the lowest tops. DFT tried 2 of the lowest paths, and a lower one may exist. Moves between sites and conformers are taken to be faster than the step. One calculator jumped between all these structures, which is the likely cause of any warning on its trajectory's energy.", "known_errors": ["Against 15 barriers of small molecules on Ru, Rh, Ir and NiAl, derived from measurements (three are those of functionals that match molecular beams, one of them RPBE), the mean absolute error was 0.41 eV (46% of the mean size) in rev-vdW-DF2, 0.50 (55%) in r²SCAN+rVV10, 0.35 (39%) in optB88-vdW and 0.16 (18%) in RPBE. On average rev-vdW-DF2 put the 7 from the gas 0.56 eV (77%) too low, the 5 splittings on the surface 0.29 eV (31%) too low and the 3 recombinations 0.28 eV (22%) too high. In rev-vdW-DF2, 29 differences between them of over 0.2 eV (0.87 on average) were 58% off, and 86% had the right sign. So rev-vdW-DF2 missed our pass mark (0.2 eV and 25%, with differences under 50% off and 85% right in sign). RPBE met it. Trends between faces are barely tested. No measured case had a halogen, a precursor or a large ligand, or was on Mo or a silicide.", "A random 162 steps were searched again on PET-MAD alone, about three times as hard and from another seed. In rev-vdW-DF2 its top was over 0.1 eV lower (about 14% of a typical barrier) in 24, and that much higher in 11. Only 10 of the lower ones were converged saddles that lead to the products, and those were at most 0.5 eV lower.", "As a test of the program alone, VASP made r²SCAN+rVV10 single points on the same structures for 1099 steps of smaller fragments without spin. Its barriers differed from our DFT code's by a mean 0.004 eV (0.6% of their mean size), and by at most 0.03."], "outcome": "The top is a saddle that was converged on DFT's forces, with a negative curvature along its mode. DFT relaxations from its two sides gave the structures before and after it. Those could stop at 0.05 eV/Å, so either may be a shelf and no true minimum.", "top_above_the_reactants_eV": {"rev-vdW-DF2": 1.65, "r²SCAN+rVV10": 1.64, "optB88-vdW": 1.69, "RPBE": 1.77, "range": "0.13 eV, 8% of their mean size (0.05 eV without RPBE)"}, "top_above_the_free_molecule_eV": {"rev-vdW-DF2": 0.97, "r²SCAN+rVV10": 0.82, "optB88-vdW": 1.01, "RPBE": 1.56, "range": "0.74 eV, 68% of their mean size (0.19 eV without RPBE)", "signs": "agree"}, "reaction_energy_eV": {"rev-vdW-DF2": 0.54, "r²SCAN+rVV10": 0.36, "optB88-vdW": 0.57, "RPBE": 0.71, "range": "0.35 eV, 64% of their mean size (0.21 eV without RPBE)", "signs": "agree"}, "rates": {"about": "By transition-state theory, at kT/h over the highest in free energy of the top and the two sides, with no tunnelling, diffusion or count of equivalent paths. Where two fragments meet, a constant is per site, and is to be multiplied by both coverages. The adsorbate's atoms vibrate harmonically on a rigid slab, with imaginary modes and those under 50 cm⁻¹ raised to that, which understates the entropy of what is loosely bound.", "°C": [200, 300, 400], "forward": {"rev-vdW-DF2_zero_point_change_to_the_top_eV": -0.24, "rev-vdW-DF2_prefactor_over_the_top_at_300_°C_per_s": "2.3e+12", "log10_rate_constant_per_s": {"rev-vdW-DF2": [-2.7, -0.1, 1.8], "r²SCAN+rVV10": [-2.6, 0.0, 1.9], "optB88-vdW": [-3.2, -0.4, 1.5], "RPBE": [-4.1, -1.2, 0.9], "range": [1.5, 1.2, 1.0], "range_without_RPBE": [0.6, 0.4, 0.4]}}, "backward": {"rev-vdW-DF2_zero_point_change_to_the_top_eV": -0.09, "rev-vdW-DF2_prefactor_over_the_top_at_300_°C_per_s": "5.8e+13", "log10_rate_constant_per_s": {"rev-vdW-DF2": [2.8, 4.8, 6.2], "r²SCAN+rVV10": [1.0, 3.3, 4.9], "optB88-vdW": [2.7, 4.7, 6.1], "RPBE": [3.3, 5.2, 6.5], "range": [2.3, 1.9, 1.6], "range_without_RPBE": [1.8, 1.5, 1.3]}}, "from_the_gas": {"about": "Of an ideal gas that is trapped at every collision, and then either leaves or takes this step, on 15 sites a nm².", "collisions_per_site_and_s_at_10_Pa": [20000.0, 18000.0, 16000.0], "log10_chance_per_collision": {"rev-vdW-DF2": [-11.4, -9.8, -8.6], "r²SCAN+rVV10": [-9.7, -8.4, -7.4], "optB88-vdW": [-11.8, -10.1, -8.8], "RPBE": [-17.6, -14.9, -12.9], "range": [7.9, 6.5, 5.5], "range_without_RPBE": [2.1, 1.7, 1.4]}}}, "in_rev-vdW-DF2": {"apart": {"NH3*": "N to 1 Cu", "H*": "H to 3 Cu", "NH2*": "N to 2 Cu"}, "along_the_path": {"before": {"eV_against_the_top_on_the_structures_mesh": -1.65, "parting_N1–H2_Å": 1.02, "bonded": "N to 1 Cu"}, "top": {"eV_against_the_top_on_the_structures_mesh": 0.0, "parting_N1–H2_Å": 1.67, "bonded": "N to 1 Cu; H to 2 Cu"}, "after": {"eV_against_the_top_on_the_structures_mesh": -0.91, "parting_N1–H2_Å": 2.58, "bonded": "N to 2 Cu; H to 3 Cu"}}, "at_the_top": {"bonds_to_the_slab_Å": {"N1–Cu(s)": [1.98], "H2–Cu(s)": [1.77, 1.78]}, "own_bonds_Å": {"N1–H3": 1.03, "N1–H4": 1.03}, "bader_charge_e": -0.35, "bader_charges_e": {"N1": -1.02, "H2": -0.04, "H3": 0.36, "H4": 0.36}, "work_function_eV": {"clean": 5.02, "with_it": 4.53}, "d_band_centre_of_the_bonded_atoms_when_clean_eV": -2.44, "largest_move_of_a_slab_atom_Å": 0.17, "wavenumbers_cm-1": "1150i 51 142 380 422 549 601 857 1012 1468 3325 3430", "structure_Å": "N1 0.00 0.00 1.80; H2 0.02 1.52 1.12; H3 -0.83 0.04 2.40; H4 0.83 0.03 2.40; Cu(s) 0.00 -1.10 0.16; Cu(s) -1.30 1.22 -0.03; Cu(s) 1.33 1.21 -0.04"}}, "notes": ["No barrier was sought between the gas and its adsorbed state."], "run_times": ["a search for a fragment's poses with the learned potential PET-MAD (68 atoms): 130 s on 16 vCPUs (Intel Xeon).", "a search for a step's saddles with the learned potential PET-MAD (68 atoms): 959 s on 16 vCPUs (Intel Xeon).", "rev-vdW-DF2 search for a saddle and its ends in our DFT code, with the learned potential PET-MAD choosing the steps, 2 runs (68 atoms): 872 to 907 s each on 16 vCPUs (Intel Xeon).", "rev-vdW-DF2 relaxation of a slab in our DFT code (64 atoms): 33 s on 16 vCPUs (AMD EPYC).", "rev-vdW-DF2 single point on a slab in our DFT code, with a search for lower electronic states, 3 runs (64 to 68 atoms): 61 to 1,717 s each on 16 vCPUs (AMD EPYC, Intel Xeon).", "r²SCAN+rVV10 single point on a slab in our DFT code, with a search for lower electronic states, 2 runs (64 to 68 atoms): 156 to 331 s each on 16 vCPUs (AMD EPYC, Intel Xeon).", "optB88-vdW single point on a slab in our DFT code, with a search for lower electronic states, 2 runs (64 to 68 atoms): 51 to 163 s each on 16 vCPUs (AMD EPYC, Intel Xeon).", "RPBE single point on a slab in our DFT code, with a search for lower electronic states, 2 runs (64 to 68 atoms): 42 to 101 s each on 16 vCPUs (AMD EPYC, Intel Xeon).", "searches for saddles and their ends with a learned potential, and not DFT (68 atoms): 18 s on one shared H100.", "rev-vdW-DF2 force constants of an adsorbate by finite differences in our DFT code (68 atoms): 444 s on 16 vCPUs (AMD EPYC)."]}